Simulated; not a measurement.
{"formula": "Mg2CoAuN", "space_group": "P4/mmm", "property": "Bader charges", "method": {"name": "r²SCAN, with Bader's analysis of the density", "program": "our DFT code", "known_error": "In our tests on over 100 crystals, our DFT code's and VASP's mean charges of an element differed by 0.01 e in the median, and by about 0.3 e at most, in perchlorates, where our DFT code's match a calculation with all the electrons."}, "notes": ["A Bader charge is not an oxidation state: in a salt it's usually smaller, and in an alloy it also counts how the atoms share the space.", "Our own script averages the atoms' charges, and gives any maximum of the density on a bond between two like atoms of a non-metal or metalloid to those atoms.", "Electrons between the atoms, as in an electride, count as an atom's unless the density has a maximum there.", "The values leave out spin–orbit coupling.", "The remaining notes are on the crystal's structure and ground state.", "r²SCAN can give a metal moments that are too large, or that the real one lacks, and can choose the wrong order.", "r²SCAN puts the magnetic metals Cr, Fe and Co too low in energy beside many of their compounds, so this crystal's energy above the hull may be too high."], "structure": {"cell": {"a": 4.315, "c": 3.667}, "sites": [["Mg", "2e", 0, 0.5, 0.5], ["Co", "1a", 0, 0, 0], ["Au", "1c", 0.5, 0.5, 0], ["N", "1b", 0, 0, 0.5]], "relaxed_in": "r²SCAN", "starting_structure": "a calculated one from the Alexandria database"}, "values": {"mean_charges_e": {"Mg": 1.67, "Co": 0.37, "Au": -1.82, "N": -1.89}, "mean_basin_volumes_Å3": {"Mg": 5.2, "Co": 13.4, "Au": 30.7, "N": 13.7}}, "ground_state": {"method": "r²SCAN", "program": "our DFT code", "energy_above_hull_meV_per_atom": 143, "magnetic_order": "antiferromagnetic"}, "run_times": {"this_property": ["Our DFT code, r²SCAN single point with Bader charges (10 atoms, 648 k-points, spin-polarised): 2.0 min on 4 vCPUs (Intel Xeon)."]}}